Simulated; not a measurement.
{"formula": "Ba3SiO5", "space_group": "I4/mcm", "property": "core-level shift in X-ray photoemission", "of": {"line": "Ba 3d", "reference": "barium, in space group 229"}, "method": {"name": "r²SCAN without spin–orbit coupling, with a core electron taken out of one atom in a supercell of 72 atoms, and the valence electrons relaxed (ΔSCF). Our own script subtracts the reference crystal's result", "program": "VASP 6.6.1, with our DFT code and pydefect 0.10.1 for a charged supercell's images", "known_error": "In our tests on 16 lines of oxides with a gap, 11 shifts were 0.4 to 1.5 eV above the measured ones, by 1.1 on average, and the others, which were Ti's and those of the narrow-gap Bi₂O₂Se, were up to 0.8 below them."}, "notes": ["The hole leaves the supercell charged. The screening part includes a correction of +0.54 eV for its periodic images, with the electrons' permittivity of 3.5 to 3.6 that our DFT code gives in r²SCAN.", "Counted from the valence band's top, as the known error's measurements of such crystals are too, a shift tells as much of that top as of the atom's charge. Counted from the Fermi level, as most spectra are, the line would lie higher by up to that top's real distance from the conduction band. The top is r²SCAN's, whose error differs between kinds of state, so a small shift between two crystals with unlike tops may be the functional's.", "The sites of Ba are numbered as the structure lists them, and a value without a site is the mean over its atoms.", "A positive shift is a higher binding energy than the reference's. The initial-state part is from the level's depth in the ground state, and the screening part is positive where the hole is screened less well than in the reference. Satellites, vibrations and surfaces are left out.", "The level's depth is from the crystal's own cell, and the screening part from two runs of the supercell with the same settings, with the hole and without. There the hole's atom is a species of its own, and the others may have softer PAW files.", "The reference was calculated at its measured structure.", "The remaining notes are on the crystal's structure and ground state.", "The gap in r²SCAN is typically 20 to 30% too narrow, by our tests."], "structure": {"cell": {"a": 7.299, "c": 11.273}, "sites": [["Ba", "4a", 0, 0, 0.25], ["Ba", "8h", 0.1824, 0.6824, 0], ["Si", "4b", 0, 0.5, 0.25], ["O", "4c", 0, 0, 0], ["O", "16l", 0.1272, 0.6272, 0.3373]], "relaxed_in": "r²SCAN", "starting_structure": "a measured one from the Crystallography Open Database"}, "values": {"binding_energy_from_the_valence_band_top_eV": 778.86, "binding_energy_shift_eV": -1.64, "initial_state_part_eV": -3.56, "screening_part_eV": 1.92, "binding_energy_from_the_valence_band_top_by_site_eV": {"Ba1": 779.38, "Ba2": 778.6}, "binding_energy_shift_by_site_eV": {"Ba1": -1.12, "Ba2": -1.9}, "initial_state_part_by_site_eV": {"Ba1": -3.08, "Ba2": -3.8}, "screening_part_by_site_eV": {"Ba1": 1.96, "Ba2": 1.9}, "counted_from": "the valence band's top", "reference_counted_from": "the Fermi level"}, "ground_state": {"method": "r²SCAN", "program": "our DFT code", "energy_above_hull_meV_per_atom": 0, "magnetic_order": "none"}, "run_times": {"this_property": ["Our DFT code, r²SCAN DFPT permittivity and Born charges with their ground state (18 atoms, 32 k-points, 32-point k-mesh for the density and further k-points of its own for the field's response): 14 s on 16 vCPUs (AMD EPYC).", "pydefect, image-charge correction: 2 s on 4 vCPUs (AMD EPYC).", "Its runs, timed or not, include those on its reference."]}}